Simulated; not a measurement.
{"formula": "Sb4S3", "space_group": "R-3m", "property": "Seebeck coefficient against doping and temperature", "of": {"carriers": "holes"}, "method": {"name": "Boltzmann equation at a constant relaxation time, on r²SCAN's bands with spin–orbit coupling and without rVV10", "program": "The DFT code and BoltzTraP2 26.3.1", "known_error": "In our tests on six undoped semimetals at 300 K, it had the wrong sign in four, and missed the measured coefficients by 9 to 177 μV/K. In later tests with the DFT code on ScAs and WSi₂, whose bands overlap by over 1 eV, it had the right signs, and missed their small coefficients by up to 7 μV/K. Our only test on a doped crystal whose bands overlap by over 0.1 eV in r²SCAN was Cu₃SbSe₄, which is really a semiconductor, and there it missed measured coefficients by up to 340 μV/K. Our checks add no k-points between the lines that a note describes, so a value can occasionally be off by several times what they show, above all where many bands cross near an edge, as in a supercell."}, "notes": ["Each mass is that of one parabolic band with as many holes and the same conductivity or Seebeck coefficient. Those are of the holes alone, and count the undoped crystal's own among them. The Seebeck mass is null where no such band was found.", "While one sign of carrier conducts, the coefficient depends on how the relaxation time changes with energy, and not on its length. The second set of values has scattering in proportion to the density of states, which in doped crystals missed measurements by more, nearly always falling short, and sometimes had the wrong sign. Among undoped semimetals it had the measured sign in CoSi, NbP, NbAs, TaAs and ScAs, but on r²SCAN's bands not in Fe₂VAl.", "Doping only moves the Fermi level in the static crystal's bands, which is crude at 10²¹ per cm³. Phonon drag and polarons are left out, and whether the crystal can be so doped or so heated isn't calculated."], "caution": "Some of these results are doubtful; see the notes after them.", "values": {"net_doping_per_cm3": [1e+18, 1e+19, 1e+20, 1e+21], "seebeck_coefficient_microvolt_per_K": {"300 K": [31, 30, 21, -9], "600 K": [41, 40, 33, -13], "900 K": [30, 30, 28, -8]}, "seebeck_coefficient_with_scattering_by_density_of_states_microvolt_per_K": {"300 K": [21, 22, 23, 9], "600 K": [16, 17, 21, -5], "900 K": [16, 16, 18, -11]}, "seebeck_coefficient_by_axis_microvolt_per_K": {"a": {"300 K": [31, 31, 22, -9], "600 K": [43, 42, 35, -14], "900 K": [35, 35, 32, -8]}, "c": {"300 K": [12, 11, -11, -9], "600 K": [-21, -22, -31, 2], "900 K": [-89, -88, -84, null]}}, "conductivity_over_relaxation_time_1e18_per_ohm_m_s": {"300 K": [27, 28, 30, 28], "600 K": [25, 26, 28, 28], "900 K": [25, 25, 27, 28]}, "conductivity_over_relaxation_time_by_axis_1e18_per_ohm_m_s": {"a": {"300 K": [40, 40, 44, 42], "600 K": [37, 37, 41, 42], "900 K": [36, 36, 39, 42]}, "c": {"300 K": [2.8, 2.9, 2.9, 0.46], "600 K": [2.4, 2.4, 2.4, 0.61], "900 K": [2.6, 2.6, 2.4, 0.94]}}, "undoped_seebeck_coefficient_microvolt_per_K": {"300 K": 31, "600 K": 41, "900 K": 30}, "undoped_seebeck_coefficient_with_scattering_by_density_of_states_microvolt_per_K": {"300 K": 21, "600 K": 16, "900 K": 16}, "undoped_seebeck_coefficient_by_axis_microvolt_per_K": {"a": {"300 K": 32, "600 K": 43, "900 K": 35}, "c": {"300 K": 13, "600 K": -21, "900 K": -89}}, "undoped_conductivity_over_relaxation_time_1e18_per_ohm_m_s": {"300 K": 27, "600 K": 25, "900 K": 25}, "undoped_conductivity_over_relaxation_time_by_axis_1e18_per_ohm_m_s": {"a": {"300 K": 40, "600 K": 37, "900 K": 36}, "c": {"300 K": 2.8, "600 K": 2.4, "900 K": 2.6}}, "undoped_carriers_of_each_sign_per_cm3": {"300 K": 2.5e+20, "600 K": 2.6e+20, "900 K": 2.9e+20}, "fermi_level_below_the_valence_band_top_eV": {"300 K": [0.1, 0.11, 0.13, 0.41], "600 K": [0.1, 0.1, 0.13, 0.41], "900 K": [0.09, 0.1, 0.13, 0.41]}, "conductivity_mass_in_electron_masses": {"300 K": [0.39, 0.4, 0.44, 1.1], "600 K": [0.47, 0.47, 0.51, 1.1], "900 K": [0.55, 0.55, 0.58, 1.1]}, "seebeck_mass_in_electron_masses": {"300 K": [0.72, 0.71, 0.57, null], "600 K": [0.62, 0.61, 0.54, null], "900 K": [0.53, 0.52, 0.48, 0.092]}, "highest_power_factor_over_relaxation_time_1e10_W_per_m_K2_s": {"300 K": 2.6, "600 K": 4.2, "900 K": 2.3}, "doping_at_that_power_factor_per_cm3": {"300 K": 1e+17, "600 K": 1e+17, "900 K": 1e+19}, "seebeck_coefficient_at_that_power_factor_microvolt_per_K": {"300 K": 31, "600 K": 41, "900 K": 30}, "overlap_of_these_bands_eV": 0.4}, "structure": {"cell": {"a": 4.022, "c": 79.321}, "sites": [["Sb", "6c", 0, 0, 0.0342], ["Sb", "6c", 0, 0, 0.1834], ["Sb", "6c", 0, 0, 0.2554], ["Sb", "6c", 0, 0, 0.4627], ["S", "6c", 0, 0, 0.0954], ["S", "6c", 0, 0, 0.3161], ["S", "6c", 0, 0, 0.3898]], "relaxed_in": "r²SCAN+rVV10", "starting_structure": "a guess, made by putting other elements into another crystal's structure, and relaxing or resizing it with learned potentials"}, "ground_state": {"method": "r²SCAN+rVV10", "program": "dft", "energy_above_hull_meV_per_atom": 77, "magnetic_order": "none"}, "notes_on_the_results": {"notes": ["The undoped crystal's own electrons and holes change the coefficient by 10 μV/K or more up to 10²⁰ per cm³ at 300 K, up to 10²¹ at 600 K and up to 10²¹ at 900 K, and the second set's often at heavier doping and lower temperature too. Those values, of which some even have their sign reversed, hang on the overlap, and on giving electrons and holes the same relaxation time. r²SCAN can close a real gap. HSE06 gives these bands no gap.", "The bands have an overlap of 0.40 eV, against an overlap of 0.60 eV without spin–orbit coupling. A narrow gap or an overlap can change much with the method, and these results with it.", "The sums count the calculated bands' states within 1.2 eV of the band edges, with BoltzTraP2's limit on the Fermi function's argument (fd._FD_XMAX) set to 60. For the second set, our script finds the mean squared velocity at each energy in bins of 0.005 meV, on up to eight randomly shifted k-meshes.", "BoltzTraP2 interpolated the bands from 1,494 k-points that symmetry leaves distinct, and misses further points near the edges by about 1 meV. The crystal's lattice planes lie up to 26.4 Å apart, so each k-point near a band edge was put on a line of 16 across the zone, at right angles to those planes. As a check, the sums were repeated with lines of half as many, and with a Fourier series that is smoother from one line to the next, and on a coarser mesh of the interpolated bands, each time with other random shifts. That changes the given tables of Seebeck coefficients and conductivities by 3% or less, with a coefficient's size taken as at least 86 μV/K and at most 500. Any that it changes by over 5%, or doesn't give, is null, as is an axis's coefficient wherever its conductivity is. So is any mass or power factor that rests on one, or itself changes by over 10%, or whose best doping isn't settled.", "If the real crystal has a gap, even HSE06 may leave it too narrow or closed, since the structure was relaxed without one, which can move the bonds that set it.", "The undoped values hang on the overlap, and the coefficient above all on the assumption that electrons and holes have the same relaxation time.", "The values without an axis are for grains of all orientations side by side. It can conduct under 5% as well along c as it does at best, so the coefficient there is of little use, and a few carriers of the other sign can set it.", "The highest power factor is sought among the dopings of 10¹⁷ to 10²¹ per cm³ that give the coefficient the carriers' own sign, and leave the Fermi level within 0.5 eV of the overlap. At 300 and 600 K it is still rising at one of those limits. At 300, 600 and 900 K its coefficient is under 100 μV/K in size, so the carriers' own conduction of heat would leave a poor thermoelectric.", "The remaining notes are on the crystal's structure and ground state.", "Learned potentials relaxed some other structures of this formula and put them higher, and DFT didn't calculate them, so one may still be lower."]}, "run_times": {"this_property": ["r²SCAN single point (14 atoms, 49 k-points): 15 s on 4 vCPUs (Intel Xeon).", "r²SCAN single point (14 atoms, 361 k-points): 10 s on 16 vCPUs (Intel Xeon).", "r²SCAN single point with band energies, 3 runs (14 atoms, 169 k-points): from 10 s (bands at 18 k-points) to 42 s (bands at 268 k-points) on 16 vCPUs (Intel Xeon), summing to 64 s.", "r²SCAN single point with band energies (14 atoms, 169 k-points, bands at 15 k-points): 34 s on 4 vCPUs (Intel Xeon).", "r²SCAN+SOC single point with band energies, 4 runs (14 atoms, 169 k-points): from 35 s (bands at 16 k-points) to 1.8 min (bands at 169 k-points) on 16 vCPUs (Intel Xeon), summing to 4.7 min.", "r²SCAN+SOC single point with band energies, 5 runs (14 atoms, 169 k-points): from 74 s to 2.5 min (both of those: bands at 238 k-points) on 16 vCPUs (Intel Xeon), summing to 9.1 min.", "BoltzTraP2, band interpolation and Boltzmann transport, 4 runs (14 atoms, 14 bands): from 17 s (754 irreducible k-points) to 1.8 min (1,494 irreducible k-points) on 4 vCPUs (AMD EPYC), summing to 4.7 min.", "Together these used 4.4 vCPU-hours."]}}